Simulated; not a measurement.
{"material": "amorphous B₀.₇Mg₀.₃O₁.₃₅ on GaN", "family": "amorphous insulators on GaN and silicon carbide", "design": {"channel": "GaN", "host": "B", "guest": "Mg", "share": 0.3, "nitrogen": 0}, "what": "one cell of amorphous B₀.₇Mg₀.₃O₁.₃₅", "formula": "Mg17B40O77", "method": "Quenched from the melt with the learned potential PET-MAD, which also gave the vibrations, and relaxed with its cell in r²SCAN (our DFT code). The gap with vibrations is from one snapshot, so its difference from the gap at rest is noisy. A gap is at Γ. It passes over one filled level for every 20 anions, and up to as many empty ones that are spread over fewer than ten atoms. The optical permittivity is from r²SCAN in VASP.", "check_against_measurements": {"summary": "Barriers for holes were compared with 18 photoemission values from three groups, mostly of simple oxides on GaN. A change of insulator within one group's values was 0.63 eV off, against 1.03 eV for predicting no change, but among the metal oxides alone it was hardly better than predicting no change. Barriers for electrons failed the same check (1.6 eV off, no better than no change), and oxynitrides, the interface's own dipole and the other properties are unchecked.", "properties": {"barrier for holes": {"bar": "missed, with an error in a change of 0.63 eV, where 0.5 was allowed and predicting no change gives 1.03", "least_change_taken_as_resolved": "0.65 eV"}}, "failed": {"barrier for electrons": "an error in a change of 1.63 eV, against a bar of 0.50 and 1.60 for predicting no change"}}, "known_limit": "Against 12 measured cases on GaN and SiC, ten of this method's conduction edges were within about 0.8 eV, as often high as low. MgO's was about 3 eV too low, and that of an oxide of Al and Ti 1.5 eV too high. So a change in the barrier for electrons between insulators was no better than predicting none.", "caveats": ["By our own rule, a cell is partly crystallised if its cations' strongest Bragg peak is over half a perfect crystal's. Glassy ones have 0.15 to 0.4 of it, and some lie between.", "The hybrid's gaps of these glasses can miss those of real films by about 2 eV either way. Silica's is 9.9 eV against a measured 8.9 (Afanas'ev and Stesmans, 2000), and MgO's barriers on GaN are 2.3 eV for holes and 0.1 for electrons, against a measured 1.2 and 2.8 (Supardan and colleagues, 2019)."], "quench_ps": 14.4, "partly_crystallised": false, "density_g_cm3": 1.885, "optical_permittivity_zz": 2.112, "gap_ev": {"r2scan": 5.071, "hse06": 6.193, "dielectric_dependent_pbe0": 9.185, "dielectric_dependent_pbe0_with_vibrations": 8.845}, "cations": {"B": {"anions_around": 2.975, "median_bond_angstrom": 1.374}, "Mg": {"anions_around": 4.765, "median_bond_angstrom": 2.006}}, "largest_force_left_ev_angstrom": 0.033, "structure_from_learned_potential": {"lattice_angstrom": [[12.303, 0.0, 0.0], [0.0, 12.303, 0.0], [0.0, 0.0, 12.303]], "sites_fractional": [["B", 0.9073, 0.4413, 0.9119], ["B", 0.4198, 0.5549, 0.7902], ["O", 0.689, 0.2852, 0.8575], ["O", 0.6615, 0.5286, 0.9377], ["O", 0.1466, 0.2551, 0.1097], ["O", 0.1861, 0.5425, 0.3408], ["Mg", 0.1766, 0.2485, 0.8502], ["Mg", 0.209, 0.341, 0.2894], ["B", 0.7803, 0.8304, 0.3892], ["O", 0.1309, 0.3693, 0.9499], ["O", 0.0508, 0.7887, 0.5091], ["B", 0.6555, 0.5872, 0.3234], ["O", 0.5476, 0.3162, 0.2147], ["Mg", 0.697, 0.6864, 0.9199], ["O", 0.6321, 0.6731, 0.274], ["O", 0.122, 0.7125, 0.247], ["B", 0.7501, 0.8369, 0.595], ["O", 0.737, 0.865, 0.491], ["B", 0.195, 0.7923, 0.2907], ["O", 0.7763, 0.3199, 0.243], ["O", 0.2258, 0.7592, 0.6089], ["O", 0.8533, 0.7451, 0.3851], ["O", 0.0536, 0.9532, 0.7748], ["B", 0.4755, 0.2665, 0.6207], ["O", 0.9009, 0.3297, 0.3833], ["O", 0.9448, 0.4101, 0.2109], ["O", 0.001, 0.5826, 0.3985], ["Mg", 0.9726, 0.2084, 0.6461], ["B", 0.2138, 0.1482, 0.6716], ["O", 0.316, 0.5838, 0.7859], ["O", 0.9456, 0.5343, 0.8704], ["Mg", 0.9647, 0.7023, 0.2738], ["B", 0.6335, 0.1809, 0.5328], ["O", 0.4017, 0.6886, 0.9765], ["O", 0.2097, 0.7116, 0.9815], ["B", 0.4446, 0.3404, 0.2579], ["Mg", 0.4399, 0.0952, 0.74], ["B", 0.3985, 0.9911, 0.1306], ["B", 0.2484, 0.2158, 0.4655], ["O", 0.2766, 0.3561, 0.792], ["O", 0.8733, 0.198, 0.1351], ["O", 0.8094, 0.0747, 0.0022], ["B", 0.1405, 0.7752, 0.5558], ["B", 0.776, 0.2515, 0.1541], ["O", 0.7861, 0.9018, 0.088], ["B", 0.2036, 0.8186, 0.9424], ["B", 0.8788, 0.3545, 0.2806], ["B", 0.1479, 0.3529, 0.0559], ["O", 0.2761, 0.7271, 0.3299], ["B", 0.7484, 0.1351, 0.6938], ["O", 0.485, 0.1231, 0.8904], ["Mg", 0.0963, 0.9214, 0.1402], ["Mg", 0.2365, 0.0511, 0.2804], ["B", 0.4099, 0.3494, 0.4557], ["O", 0.8192, 0.7491, 0.6197], ["B", 0.2999, 0.6495, 0.9869], ["O", 0.9363, 0.0156, 0.1331], ["O", 0.2488, 0.8407, 0.8435], ["O", 0.5632, 0.7753, 0.9239], ["O", 0.5352, 0.962, 0.7571], ["O", 0.646, 0.9866, 0.9832], ["O", 0.6797, 0.5002, 0.3713], ["O", 0.2719, 0.5981, 0.1803], ["B", 0.6565, 0.4799, 0.0361], ["O", 0.9392, 0.6355, 0.7013], ["Mg", 0.224, 0.7082, 0.756], ["Mg", 0.6955, 0.7921, 0.189], ["B", 0.7862, 0.6006, 0.1106], ["B", 0.9928, 0.3502, 0.447], ["O", 0.5083, 0.2148, 0.0508], ["O", 0.2041, 0.1772, 0.3738], ["Mg", 0.9319, 0.6836, 0.5086], ["B", 0.3871, 0.3454, 0.7957], ["O", 0.4559, 0.4486, 0.7789], ["O", 0.8228, 0.2131, 0.7368], ["O", 0.4641, 0.3519, 0.5525], ["O", 0.5855, 0.3941, 0.0414], ["O", 0.8727, 0.3592, 0.8436], ["Mg", 0.6405, 0.3486, 0.3471], ["B", 0.8775, 0.0987, 0.0887], ["O", 0.3835, 0.033, 0.2223], ["O", 0.1467, 0.8952, 0.9942], ["O", 0.4671, 0.38, 0.3659], ["O", 0.6993, 0.8899, 0.6787], ["Mg", 0.5139, 0.9305, 0.9198], ["B", 0.8474, 0.7022, 0.7214], ["B", 0.9963, 0.0001, 0.7051], ["Mg", 0.2075, 0.4844, 0.8569], ["O", 0.2515, 0.167, 0.5658], ["O", 0.2766, 0.0884, 0.7424], ["O", 0.1181, 0.1904, 0.7106], ["O", 0.7001, 0.0639, 0.7642], ["B", 0.6403, 0.9682, 0.7287], ["O", 0.8953, 0.5816, 0.1409], ["O", 0.4339, 0.2622, 0.7216], ["B", 0.576, 0.2929, 0.1041], ["O", 0.1703, 0.4374, 0.1309], ["B", 0.8897, 0.9103, 0.1368], ["O", 0.107, 0.5935, 0.7867], ["O", 0.2781, 0.5372, 0.0028], ["B", 0.4859, 0.7004, 0.9044], ["O", 0.8003, 0.7176, 0.814], ["O", 0.6359, 0.227, 0.4388], ["O", 0.43, 0.3117, 0.906], ["O", 0.0808, 0.4014, 0.3925], ["O", 0.9059, 0.4223, 0.0231], ["Mg", 0.651, 0.1445, 0.9412], ["O", 0.5342, 0.1725, 0.5973], ["B", 0.791, 0.2884, 0.8172], ["O", 0.7216, 0.5083, 0.1219], ["Mg", 0.5751, 0.4025, 0.878], ["B", 0.218, 0.636, 0.2783], ["O", 0.7497, 0.6946, 0.0742], ["O", 0.1805, 0.8995, 0.2784], ["B", 0.999, 0.5866, 0.7852], ["Mg", 0.1833, 0.9951, 0.8613], ["O", 0.3033, 0.3167, 0.4483], ["O", 0.6859, 0.2349, 0.0956], ["O", 0.1698, 0.1322, 0.9572], ["O", 0.9523, 0.8321, 0.1721], ["O", 0.7459, 0.8822, 0.3005], ["O", 0.3485, 0.3304, 0.2169], ["O", 0.7249, 0.1418, 0.5872], ["O", 0.499, 0.6311, 0.8168], ["O", 0.9386, 0.0516, 0.6379], ["B", 0.7449, 0.9815, 0.0217], ["B", 0.465, 0.215, 0.9482], ["O", 0.9969, 0.3204, 0.548], ["B", 0.0857, 0.5162, 0.3801], ["B", 0.1591, 0.1479, 0.067], ["B", 0.9165, 0.4706, 0.1222], ["O", 0.16, 0.0698, 0.1428], ["B", 0.2394, 0.5232, 0.1094], ["O", 0.4126, 0.9461, 0.0398]]}, "structure_after_r2scan": {"lattice_angstrom": [[12.606, 0.373, 0.568], [0.373, 12.055, -0.21], [0.568, -0.21, 12.086]], "sites_fractional": [["B", 0.9022, 0.4546, 0.9043], ["B", 0.4177, 0.5425, 0.7902], ["O", 0.7025, 0.304, 0.8568], ["O", 0.6443, 0.5371, 0.9422], ["O", 0.1533, 0.2594, 0.1235], ["O", 0.1847, 0.5439, 0.3519], ["Mg", 0.1713, 0.2461, 0.861], ["Mg", 0.2144, 0.3138, 0.2827], ["B", 0.785, 0.8414, 0.3804], ["O", 0.126, 0.3778, 0.9671], ["O", 0.0696, 0.7789, 0.5004], ["B", 0.6141, 0.6145, 0.3305], ["O", 0.5541, 0.302, 0.215], ["Mg", 0.6818, 0.6931, 0.919], ["O", 0.6009, 0.7066, 0.2874], ["O", 0.116, 0.7047, 0.2464], ["B", 0.7608, 0.8516, 0.5923], ["O", 0.7421, 0.8798, 0.4894], ["B", 0.1694, 0.7908, 0.2956], ["O", 0.782, 0.3369, 0.2381], ["O", 0.239, 0.7284, 0.5843], ["O", 0.8644, 0.7584, 0.3746], ["O", 0.0339, 0.962, 0.7924], ["B", 0.4827, 0.2464, 0.6221], ["O", 0.9063, 0.3321, 0.3711], ["O", 0.9433, 0.4223, 0.1975], ["O", 0.9924, 0.5743, 0.3857], ["Mg", 0.9856, 0.2087, 0.6374], ["B", 0.2094, 0.1436, 0.6769], ["O", 0.3157, 0.5724, 0.7822], ["O", 0.9415, 0.5504, 0.8727], ["Mg", 0.9581, 0.6933, 0.2501], ["B", 0.658, 0.1905, 0.5206], ["O", 0.3825, 0.7055, 0.9711], ["O", 0.1956, 0.7008, 0.9742], ["B", 0.4484, 0.3199, 0.2624], ["Mg", 0.4169, 0.0818, 0.7755], ["B", 0.4526, 0.9548, 0.1911], ["B", 0.2438, 0.2047, 0.4708], ["O", 0.2859, 0.3404, 0.8137], ["O", 0.8838, 0.202, 0.1238], ["O", 0.8264, 0.0761, 0.9888], ["B", 0.1597, 0.7523, 0.5322], ["B", 0.7883, 0.2646, 0.1472], ["O", 0.7947, 0.9004, 0.0685], ["B", 0.1882, 0.8093, 0.9338], ["B", 0.8823, 0.3641, 0.2722], ["B", 0.1528, 0.3591, 0.0692], ["O", 0.2515, 0.7336, 0.3407], ["B", 0.7596, 0.1532, 0.6825], ["O", 0.4324, 0.0957, 0.9386], ["Mg", 0.08, 0.926, 0.146], ["Mg", 0.2212, 0.0353, 0.286], ["B", 0.3967, 0.3322, 0.4654], ["O", 0.8321, 0.7612, 0.6129], ["B", 0.2926, 0.6497, 0.9815], ["O", 0.9318, 0.0099, 0.1262], ["O", 0.2253, 0.827, 0.8273], ["O", 0.5444, 0.7795, 0.9115], ["O", 0.5467, 0.9848, 0.7723], ["O", 0.6733, 0.9919, 0.9548], ["O", 0.6309, 0.5216, 0.3722], ["O", 0.2833, 0.5973, 0.1878], ["B", 0.6414, 0.4888, 0.041], ["O", 0.9502, 0.6519, 0.703], ["Mg", 0.2212, 0.6906, 0.736], ["Mg", 0.6608, 0.8221, 0.1901], ["B", 0.7592, 0.6122, 0.1127], ["B", 0.9961, 0.3445, 0.4287], ["O", 0.5475, 0.2021, 0.0352], ["O", 0.2006, 0.169, 0.3799], ["Mg", 0.9432, 0.6981, 0.4914], ["B", 0.3947, 0.3274, 0.8102], ["O", 0.4573, 0.432, 0.7859], ["O", 0.8358, 0.222, 0.7253], ["O", 0.4406, 0.3299, 0.5638], ["O", 0.5788, 0.3983, 0.0489], ["O", 0.8789, 0.3762, 0.8263], ["Mg", 0.6306, 0.3627, 0.3435], ["B", 0.8847, 0.0979, 0.078], ["O", 0.3732, 0.9977, 0.2484], ["O", 0.1434, 0.8948, 0.9978], ["O", 0.4588, 0.3608, 0.3735], ["O", 0.7139, 0.9117, 0.6822], ["Mg", 0.5316, 0.9432, 0.942], ["B", 0.8504, 0.7126, 0.7171], ["B", 0.9984, 0.0005, 0.7073], ["Mg", 0.2063, 0.4827, 0.8632], ["O", 0.2506, 0.1485, 0.5674], ["O", 0.2635, 0.0833, 0.7523], ["O", 0.1151, 0.1995, 0.7177], ["O", 0.7004, 0.0946, 0.7589], ["B", 0.648, 0.9938, 0.7331], ["O", 0.866, 0.5908, 0.1404], ["O", 0.4448, 0.2357, 0.7309], ["B", 0.5914, 0.2913, 0.1], ["O", 0.1887, 0.4393, 0.1413], ["B", 0.8889, 0.9021, 0.1208], ["O", 0.1076, 0.5839, 0.7799], ["O", 0.2898, 0.5351, 0.0026], ["B", 0.4721, 0.7038, 0.8969], ["O", 0.7852, 0.7219, 0.806], ["O", 0.6642, 0.243, 0.4293], ["O", 0.4412, 0.2964, 0.9169], ["O", 0.0834, 0.3928, 0.3698], ["O", 0.8898, 0.4292, 0.015], ["Mg", 0.688, 0.1576, 0.9334], ["O", 0.5613, 0.169, 0.5837], ["B", 0.8019, 0.305, 0.8072], ["O", 0.6995, 0.5195, 0.1259], ["Mg", 0.5708, 0.4041, 0.8851], ["B", 0.214, 0.6346, 0.2861], ["O", 0.7218, 0.7063, 0.0751], ["O", 0.1472, 0.8991, 0.2848], ["B", 0.0012, 0.5946, 0.7834], ["Mg", 0.1639, 0.9915, 0.8651], ["O", 0.2942, 0.3052, 0.4555], ["O", 0.7062, 0.2497, 0.0866], ["O", 0.145, 0.1318, 0.9672], ["O", 0.9524, 0.8213, 0.1508], ["O", 0.7462, 0.8869, 0.2925], ["O", 0.3609, 0.3023, 0.2184], ["O", 0.749, 0.1572, 0.5742], ["O", 0.4899, 0.6211, 0.8137], ["O", 0.9631, 0.0475, 0.6256], ["B", 0.7635, 0.9818, 0.0013], ["B", 0.4649, 0.1974, 0.966], ["O", 0.0016, 0.3121, 0.5292], ["B", 0.0837, 0.5104, 0.3704], ["B", 0.1488, 0.1485, 0.0785], ["B", 0.9008, 0.48, 0.1149], ["O", 0.15, 0.0706, 0.1544], ["B", 0.2548, 0.5226, 0.1146], ["O", 0.5333, 0.9127, 0.1296]]}, "run_times": ["r²SCAN and HSE06 on the channel's crystal in our DFT code (4 atoms): 11 s on 16 vCPUs (Intel Xeon).", "melt, quench and vibrations of the glass with PET-MAD, 6 runs (134 atoms): 1,588 to 3,494 s each on 4 vCPUs (AMD EPYC, Intel Xeon).", "r²SCAN relaxation of the glass in our DFT code, 6 runs (134 atoms): 339 to 1,558 s each on 16 vCPUs (AMD EPYC, Intel Xeon).", "levels of the glass in our DFT code, once with HSE06 and twice with dielectric-dependent PBE0, 6 runs (134 atoms): 281 to 859 s each on 16 vCPUs (AMD EPYC, Intel Xeon).", "melt and quench of the insulator on the channel with PET-MAD, 10 runs (318 atoms): 852 to 3,114 s each on 16 vCPUs (AMD EPYC, Intel Xeon).", "r²SCAN relaxation of the stack in our DFT code, 10 runs (408 atoms): 630 to 1,819 s each on 16 vCPUs (AMD EPYC, Intel Xeon)."]}